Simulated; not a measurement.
{"material": "bilayer BaPSe₃", "family": "van der Waals bilayers", "design": {"layer": "BaPSe3"}, "joint": "bilayer BaPSe₃", "method": "Two layers in vacuum, at 0 K, with their atoms and lattice relaxed in r²SCAN+rVV10 (PAW, 500 eV, and 700 eV for the lattice). They are also pressed up to 1.2 Å closer and relaxed again, and the lower minimum is kept. Stiffnesses are those between the layers' centres of mass, with each plane of atoms free to move as a whole, and that for shear is the mean of two directions. The parted layers keep the joint's lattice. Where a crystal has two unlike gaps that alternate, only one is calculated. Band gaps are found on a k-mesh, where any spin–orbit shift is r²SCAN's, and any shift to HSE06 is interpolated from a mesh that may be coarser. Energies and forces have no spin–orbit coupling or dipole correction. No other stacking, magnetic order or charge-density wave is sought.", "check_against_measurements": {"summary": "Against the shear modes of few-layer graphene, hBN and 18 stacks of chalcogenides, measured by Raman scattering or pump and probe, the mean shear stiffness was 38% off in a change between two of them, and it met the check's bar only without Bi₂Te₃ (Zhao et al., 2014), which had been set aside beforehand. It was too low in every case, and by 26 to 62% in the tellurides, among them MnBi₂Te₄ (Bartram et al., 2022), the only magnet or ternary, and one crystal's softer direction was threefold off (Froehlicher et al., 2017). Against breathing modes the normal stiffness was too low in 17 of 20 crystals, and most of its error is from Bi₂Te₃ and MnBi₂Te₄, whose measurements others contradict. The gap was 0.15 Å wider on average than 26 bulk crystals' (Crystallography Open Database), or 0.08 Å without the four whose outermost atoms are pnictogens. The work of separation missed its bar, and at 0.19 J/m² off in a change did no better than predicting none.", "properties": {"shear stiffness": {"bar": "met", "least_change_taken_as_resolved": "40%"}, "normal stiffness": {"bar": "missed, with an error in a change of 76% on all 20 crystals, against a bar of 28%, and 104% for predicting no change", "least_change_taken_as_resolved": "80%"}, "gap between the layers": {"bar": "missed, with an error in a change of 0.33 Å, against a bar of 0.15, and 0.64 for predicting no change", "least_change_taken_as_resolved": "0.35 Å"}}, "failed": {"work of separation": "an error in a change of 0.19 J/m², against a bar of 0.10 and 0.19 for predicting no change"}}, "start": "The layers began as they lie in a library's structure of the crystal, which a learned potential had relaxed. The library doesn't list that structure as measured. Their gap began at 4.19 Å. Once relaxed, they were pressed 0.7 Å closer and relaxed again, which led to the same energy, within 0.002 J/m².", "spins": "The calculation has no spin polarisation.", "k_mesh": [9, 9], "values": {"normal_stiffness_GPa_per_nm": 61.9, "breathing_mode_per_cm": 30.4, "breathing_mode_share_of_rigid_motion": 0.74, "shear_stiffness_GPa_per_nm": 9.6, "shear_modes_per_cm": [13.2, 13.2], "gap_between_outermost_nuclei_angstrom": 3.129, "nearest_atoms": "Se–Se", "nearest_distance_angstrom": 3.72, "work_of_separation_J_per_m2": 0.332, "rigid_pull_angstrom_and_J_per_m2": [[-0.3605, 0.0822], [-0.1805, 0.0171], [-0.0005, 0.0], [0.1795, 0.0118], [0.3595, 0.0397], [0.5395, 0.0754], [0.7195, 0.1137], [0.8995, 0.1515], [1.0795, 0.1869]], "one_layer_as_it_lies_in_the_joint": {"method": "HSE06 plus r²SCAN's spin–orbit shift", "band_gap_eV": 2.52}, "bilayer": {"method": "HSE06 plus r²SCAN's spin–orbit shift", "band_gap_eV": 2.24}}, "structure_before_relaxing": {"lattice_angstrom": [[7.1043, 0.0, 0.0], [-3.5522, 6.1525, 0.0], [0.0, 0.0, 25.92]], "symbols": ["Ba", "Ba", "Se", "P", "Se", "Se", "Se", "Se", "Se", "P", "Ba", "Ba", "Se", "P", "Se", "Se", "Se", "Se", "Se", "P"], "positions_angstrom": [[0.0, 0.0, 10.323], [3.552, 2.051, 7.978], [5.13, 3.313, 10.864], [0.0, 4.102, 10.278], [-0.304, 1.998, 7.437], [1.67, 2.787, 10.864], [-1.67, 5.417, 7.437], [3.856, 0.053, 10.864], [1.974, 4.891, 7.437], [0.0, 4.102, 8.023], [3.552, 2.051, 17.942], [0.0, 4.102, 15.597], [1.578, 5.364, 18.483], [0.0, 0.0, 17.897], [3.248, 4.049, 15.056], [-1.882, 4.837, 18.483], [5.434, 1.315, 15.056], [0.304, 2.104, 18.483], [1.974, 0.789, 15.056], [0.0, 0.0, 15.642]], "layer": [0, 0, 0, 0, 0, 0, 0, 0, 0, 0, 1, 1, 1, 1, 1, 1, 1, 1, 1, 1]}, "structure": {"lattice_angstrom": [[7.0432, 0.0, 0.0], [-3.5216, 6.0996, 0.0], [0.0, 0.0, 25.92]], "symbols": ["Ba", "Ba", "Se", "P", "Se", "Se", "Se", "Se", "Se", "P", "Ba", "Ba", "Se", "P", "Se", "Se", "Se", "Se", "Se", "P"], "positions_angstrom": [[0.0, 0.0, 11.134], [3.522, 2.033, 8.585], [5.173, 3.181, 11.396], [0.0, 4.066, 10.726], [-0.194, 1.96, 8.003], [1.702, 2.89, 11.396], [-1.727, 5.288, 8.003], [3.69, 0.029, 11.396], [1.921, 4.951, 8.003], [0.0, 4.066, 8.506], [3.522, 2.033, 17.335], [0.0, 4.066, 14.786], [1.601, 5.215, 17.918], [0.0, 0.0, 17.414], [3.354, 4.037, 14.525], [-1.795, 4.878, 17.918], [5.341, 1.177, 14.525], [0.194, 2.106, 17.918], [1.87, 0.886, 14.525], [0.0, 0.0, 15.195]], "layer": [0, 0, 0, 0, 0, 0, 0, 0, 0, 0, 1, 1, 1, 1, 1, 1, 1, 1, 1, 1]}, "run_times": ["r²SCAN+rVV10 relaxation of the lattice in the DFT code, 2 runs (20 atoms): 210 to 245 s each on 16 vCPUs (AMD EPYC).", "r²SCAN+rVV10 relaxation, 3 runs (10 to 20 atoms): 22 to 130 s each on 16 vCPUs (AMD EPYC).", "r²SCAN+rVV10 single points, 9 runs (20 atoms): 223 to 1,171 s each on 16 vCPUs (AMD EPYC, Intel Xeon).", "r²SCAN+rVV10 band edges, 4 runs (10 to 20 atoms): 12 to 25 s each on 16 vCPUs (AMD EPYC).", "r²SCAN spin–orbit band edges (10 atoms): 104 s on 16 vCPUs (AMD EPYC).", "HSE06 band edges, 2 runs (10 to 20 atoms): 74 to 248 s each on 16 vCPUs (AMD EPYC).", "r²SCAN spin–orbit band edges (20 atoms): 120 s on 60 vCPUs (Intel Xeon)."]}